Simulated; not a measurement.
{"formula": "LiNbO3", "space_group": "R3c", "property": "the elastic constants, and the bulk, shear and Young's moduli", "method": {"name": "small strains, starting from the crystal as relaxed in vdW-DF3-opt2", "program": "VASP 6.6.1", "run_in": "vdW-DF3-opt2", "as_run": ["VASP strained the relaxed crystal, in vdW-DF3-opt2."], "in_general": "The cell is strained slightly along each independent direction, its atoms are relaxed, and the elastic constants are read from the stresses, in the ground state's own method and magnetic order. The moduli are Hill's means for a dense polycrystal at 0 K. They say how a perfect crystal gives at first, and nothing of when it yields or breaks. Our DFT code, VASP or ABINIT gives the forces and stresses, and our own scripts fit the constants to them. Outside our DFT code they also relax the atoms, and they correct VASP's stress for its cutoff."}, "notes": ["VASP strained the relaxed crystal, in vdW-DF3-opt2."], "values": {"bulk_modulus_in_GPa": 117, "shear_modulus_in_GPa": 68, "Young's_modulus_in_GPa": 170}, "structure": {"cell": {"a": 5.139, "c": 13.888}, "sites": [["Li", "6a", 0, 0, 0], ["Nb", "6a", 0, 0, 0.2184], ["O", "18b", 0.0432, 0.3437, 0.2825]], "relaxed_in": "vdW-DF3-opt2", "starting_structure": "a measured one from the Crystallography Open Database"}, "notes_on_the_results": {"notes": ["Elastic constants in GPa (atoms relaxed under strains of about 1%, x along a and y in the plane of a and b): C₁₁ = 205, C₁₂ = 63.2, C₁₃ = 70.6, C₃₃ = 234, C₄₄ = 62.1, C₁₄ = 8.2.", "A polycrystal, by Hill's mean: bulk modulus 117 GPa, shear modulus 67.6 GPa, Young's modulus 170 GPa, Poisson's ratio 0.26."]}, "run_times": {"this_calculation": ["The learned potential PET-OMat, finite-difference Hessian to precondition DFT's relaxation, 5 runs (10 atoms): 8 to 15 s each on 4 vCPUs (Intel Xeon), summing to 64 s.", "VASP, vdW-DF3-opt2 relaxation in a fixed cell for the elastic constants, 5 runs (10 atoms, 6×6×6 k-mesh): from 2.7 min (3 steps) to 4.7 min (5 steps) on 16 vCPUs, summing to 19 min.", "Together these used 5.1 vCPU-hours."]}}